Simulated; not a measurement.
{"formula": "ZnCrSnF6", "space_group": "Cc", "property": "Mössbauer parameters", "of": {"nucleus": "119Sn"}, "method": {"name": "r²SCAN", "program": "dft", "known_error": "In our tests its isomer shifts missed 27 measured ones by 0.12 mm/s on average, and its splittings were typically a quarter off, and too large for tin(II)."}, "notes": ["The parameters are for atoms at rest. Velocities are for the γ ray of 23.87 keV. They are calculated without the U, on the structure and in the magnetic order that r²SCAN+U gave. The splitting has the sign of eQVzz, for the excited level's tabulated quadrupole moment Q of −132 mb (Stone, IAEA, INDC(NDS)-0833, 2021).", "The hyperfine field rests on the calculated magnetic order, leaves out its orbital and dipolar parts, and isn't given as a value. At Sb in Pd₂MnSb it was 15% too large (Phys. Rev. C 13, OSTI 7362589).", "The isomer shift is against CaSnO₃ or SnO₂, from the density at the nucleus by a straight line that is fitted to the measured shifts of 27 sites. How well it ranks similar crystals hasn't been tested.", "Spin–orbit coupling is left out, which can move the gradients at and beside Sn. In our tests it moved some heavy elements' by next to nothing, and Bi's in Bi₂Se₃ by over half.", "The gradients are those of the magnetic state, whose order, uneven filling of the orbitals or slight distortion can give a site a gradient or an asymmetry that the structure's symmetry forbids.", "The remaining notes are on the crystal's structure and ground state.", "In our tests on five chlorides and bromides, the gap in r²SCAN with a U was up to 1.5 eV too narrow. We have tested no fluoride, whose gap may be several eV too narrow.", "r²SCAN+U can choose the wrong magnetic order, or give one to a crystal that really has none.", "With a U, an order of the d orbitals can distort a crystal far more than it really does."], "caution": "The crystal's structure or ground state is in some doubt; see the notes after the results.", "values": {"sites": {"Sn": {"isomer_shift_mm_per_s": 3.81, "quadrupole_splitting_mm_per_s": 1.45, "Vzz_1e21_V_per_m2": -17.5, "asymmetry": 0.06, "Vzz_axis": "at 49° to its shortest bond (to F)", "contact_hyperfine_field_T": null}}}, "structure": {"cell": {"a": 5.248, "b": 10.668, "c": 9.933, "beta": 94.32}, "sites": [["Zn", "4a", 0, 0.1371, 0], ["Cr", "4a", 0.016, 0.1646, 0.4784], ["Sn", "4a", 0.0187, 0.496, 0.2301], ["F", "4a", 0.172, 0.0091, 0.4158], ["F", "4a", 0.1947, 0.3692, 0.8655], ["F", "4a", 0.2281, 0.3589, 0.3506], ["F", "4a", 0.3374, 0.2167, 0.5781], ["F", "4a", 0.3414, 0.1951, 0.0593], ["F", "4a", 0.363, 0.4893, 0.6248]], "relaxed_in": "r²SCAN+U (U = 1 eV on Cr)", "starting_structure": "a calculated one from the Alexandria database"}, "ground_state": {"method": "r²SCAN+U", "program": "dft", "energy_above_hull_meV_per_atom": 106, "magnetic_order": "ferromagnetic", "kind_of_order_is_decided_in_this_method": false}, "notes_on_the_results": {"notes": ["At Sn the calculation gives a contact hyperfine field of −2.2 T, counted as positive along the crystal's net spin moment.", "By Löwdin's projections, Sn's valence shell holds 1.84 s and 1.00 p electrons, of which the p orbital along the axis of Vzz holds 0.45 electrons, and the two across it 0.28 each on average. These counts move charge from anions to cations, so they compare only between sites with like neighbours, and to about 0.03 electron. In our tests an imbalance of under 0.2 electron followed the gradient poorly. In a few test crystals an s electron was worth about +3.6 mm/s of shift, and a p electron −0.4.", "The remaining notes are on the crystal's structure and ground state.", "The crystal's relaxation moved far from the starting structure.", "The crystal's relaxation began in space group P-31c with 18 atoms in the primitive cell, and didn't keep that symmetry.", "The magnetic order is undecided, since the lowest states are too close to rank with confidence.", "The gap depends on the order: in r²SCAN+U and on the same k-points, another state, with opposed spins and no net moment, has a gap that is 0.13 eV wider.", "The electrons with a U may settle in several states, and this is the lowest that a search found in this cell."]}, "run_times": {"this_property": ["r²SCAN single point (18 atoms, 40 k-points, spin-polarised): 59 s on 4 vCPUs (AMD EPYC).", "r²SCAN single point, 2 runs (18 atoms, 144 k-points, spin-polarised): 50 to 52 s each on 16 vCPUs (AMD EPYC).", "r²SCAN single point with electric field gradients (18 atoms, 144 k-points, spin-polarised): 44 s on 16 vCPUs (AMD EPYC).", "Together these used 43 vCPU-minutes."]}}